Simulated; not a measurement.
{"formula": "Cs2NaVO4", "space_group": "P2_1/m", "property": "electric field gradients and quadrupole couplings", "method": {"name": "r²SCAN", "program": "dft", "known_error": "In our tests on 74 crystals, 83 quadrupole couplings of various elements lay typically 10% from the measured ones, and within 25% four times in five, though small ones can be far off."}, "notes": ["The gradients are for atoms at rest. Vzz is the tensor's principal value of largest size. A coupling is the size of eQVzz/h, for the isotope's tabulated quadrupole moment Q (Stone, IAEA, INDC(NDS)-0833, 2021). A site's number counts its element's sites in the structure's order.", "The remaining notes are on the crystal's structure and ground state.", "In a chromate or an alkali metal's vanadate, the gap in r²SCAN can be too wide, as four were by 15 to 23% in our tests."], "values": {"sites": {"Cs1": {"Vzz_1e21_V_per_m2": 6.81, "asymmetry": 0.31, "isotope": "133Cs", "quadrupole_coupling_size_MHz": 0.565, "highest_NQR_line_MHz": 0.12}, "Cs2": {"Vzz_1e21_V_per_m2": -4.51, "asymmetry": 0.04, "isotope": "133Cs", "quadrupole_coupling_size_MHz": 0.374, "highest_NQR_line_MHz": 0.08}, "Na": {"Vzz_1e21_V_per_m2": 0.48, "asymmetry": 0.05, "Vzz_axis": "at 25° to its shortest bond (to O)", "isotope": "23Na", "quadrupole_coupling_size_MHz": 1.22, "highest_NQR_line_MHz": 0.61}, "V": {"Vzz_1e21_V_per_m2": 0.84, "asymmetry": 0.73, "isotope": "51V", "quadrupole_coupling_size_MHz": 1.06, "highest_NQR_line_MHz": 0.214}, "O1": {"Vzz_1e21_V_per_m2": 1.19, "asymmetry": 0.52, "isotope": "17O", "quadrupole_coupling_size_MHz": 0.736, "highest_NQR_line_MHz": 0.211}, "O2": {"Vzz_1e21_V_per_m2": 1.49, "asymmetry": 0.2, "isotope": "17O", "quadrupole_coupling_size_MHz": 0.923, "highest_NQR_line_MHz": 0.275}, "O3": {"Vzz_1e21_V_per_m2": 1.04, "asymmetry": 0.48, "isotope": "17O", "quadrupole_coupling_size_MHz": 0.641, "highest_NQR_line_MHz": 0.185}}}, "structure": {"cell": {"a": 6.054, "b": 6.164, "c": 8.32, "beta": 92.99}, "sites": [["Cs", "2e", 0.1545, 0.25, 0.1829], ["Cs", "2e", 0.6996, 0.25, 0.4883], ["Na", "2e", 0.6291, 0.25, 0.9743], ["V", "2e", 0.2063, 0.25, 0.7594], ["O", "2e", 0.1987, 0.25, 0.5538], ["O", "2e", 0.9403, 0.25, 0.8229], ["O", "4f", 0.3462, 0.0251, 0.8328]], "relaxed_in": "r²SCAN", "starting_structure": "a measured one from the Crystallography Open Database"}, "ground_state": {"method": "r²SCAN", "program": "dft", "energy_above_hull_meV_per_atom": 0, "magnetic_order": "none"}, "run_times": {"this_property": ["r²SCAN single point with electric field gradients (16 atoms, 120 k-points): 8 s on 16 vCPUs (AMD EPYC)."]}}